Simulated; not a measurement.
{"formula": "YbCd6", "space_group": "I23", "property": "sound speeds, the Debye temperature, and rough estimates of the thermal conductivity", "method": {"name": "Christoffel's equation for sound, starting from the crystal as relaxed in LDA", "program": "dft", "in_general": "The elastic constants, from strained cells in the ground state's own method, give the speeds and the Debye temperature. Cahill's model gives the conductivity of a glass, and Slack's formula a rough one for the crystal, with no scattering calculated and the anharmonicity guessed from Poisson's ratio. In our test on 51 measured crystals, with r²SCAN's elastic constants, Slack's was typically off by a factor of 2.6, either way. The ground state's own program gives the stresses. Our own scripts fit the elastic constants to them, and apply the published formulas.", "caveats": ["In the real crystal, the Cd₄ tetrahedron at the centre of each cluster takes several orientations at random. Here they all have the same idealised one, with corners on the threefold axes."]}, "caution": "Some of these results are doubtful; see the notes after them.", "values": {"longitudinal_sound_speed_of_a_polycrystal_in_km/s": null, "shear_sound_speed_of_a_polycrystal_in_km/s": null, "Debye_mean_of_the_sound_speeds_in_km/s": null, "highest_sound_speed_in_any_direction_in_km/s": null, "lowest_sound_speed_in_any_direction_in_km/s": null, "acoustic_impedance_of_a_polycrystal_in_MRayl": null, "Debye_temperature_from_the_elastic_constants_in_K": null, "least_lattice_thermal_conductivity_at_300_K_by_Cahill's_model_in_W/(m_K)": null, "lattice_thermal_conductivity_at_300_K_by_Slack's_formula_in_W/(m_K)": null}, "structure": {"cell": {"a": 15.168}, "sites": [["Yb", "24f", -0.0017, 0.1875, 0.3], ["Cd", "24f", -0.0004, 0.2393, 0.093], ["Cd", "8c", 0.4341, 0.4341, 0.4341], ["Cd", "24f", 0.2001, 0.1174, 0.3397], ["Cd", "8c", 0.1572, 0.1572, 0.1572], ["Cd", "24f", -0.0012, 0.4043, 0.3435], ["Cd", "12d", 0.4067, 0, 0], ["Cd", "8c", 0.8288, 0.8288, 0.8288], ["Cd", "24f", 0.7994, 0.8835, 0.6548], ["Cd", "12e", 0.1868, 0, 0.5]], "relaxed_in": "LDA", "starting_structure": "one of 1971 from the Crystallography Open Database, in which we moved one misplaced Cd site"}, "notes_on_the_results": {"notes": ["Sound, from the elastic constants by the DFT code's LDA: there are no speeds to give.", "Stiffness: a strain of about 2% moves atoms by up to 0.70 Å, too far for the stresses to be taken as linear in it, so there are no reliable elastic constants. The crystal is very soft along that motion, or unstable. Atoms of the site Cd2 move furthest, one of them roughly along [110], under the strain ε₃ = −2%, ε₆ = +3%.", "A linear fit to the stresses all the same gives, in GPa, C₁₁ = 119, C₁₂ = 48.1, C₄₄ = 21.5 (atoms relaxed under strains of about 2%). Hill's mean of those gives a bulk modulus of 71.9 GPa and a shear modulus of 26.4 GPa. These numbers may be far off, and don't count as results."]}, "run_times": {"this_calculation": ["LDA relaxation in a fixed cell for the elastic constants, 2 runs (84 atoms, 4×4×4 k-mesh): 2.2 h (10 steps) and 3.5 h (9 steps) on 32 vCPUs (AMD EPYC)."]}}